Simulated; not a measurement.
{"formula": "Na4Zr2Si3O12", "space_group": "R-3c", "property": "orbital make-up of the electronic states", "method": {"name": "r²SCAN, with Löwdin's projections of the states", "program": "our DFT code", "known_error": "In our tests on 61 crystals, our DFT code and VASP agreed within 0.05 eV on a centre and 1 point on a share nine times in ten, but another choice of orbitals often changes a share by 10 to 60% of itself, and typically moves a centre by 0.1 eV, or by 0.3 for an early metal's d and 0.7 for a metal's p."}, "notes": ["Our DFT code projects the states on free atoms' orbitals, made orthogonal by Löwdin's method, and our own script averages over energy, so counts and shares are approximate.", "A shell's centre is the mean energy of the middle 80% of its filled states, over all its element's atoms, and its marks are the means around their 10% and 90% points. Its count includes its share of the bonds, so a formally empty shell has one too.", "What a shell has below the lowest energy that is counted, as in the 2s bands of N, O and F, is left out, so its count can be short.", "Energies are from the valence-band top, and states are counted down to −12 eV. A shell may have gaps between its marks, so its centre is a mean and needn't be a level. Weight in a distant band can pull a mark far out, and the centre too.", "The shares of the highest filled and the lowest empty state are means over any states that are degenerate with them. Those within 0.3 eV can differ, since a flatter band nearby can outweigh that state.", "The rest of the states lies in shells that aren't named, such as most elements' outer s, or in no orbital, as between the atoms. At the lowest empty state it is so large that the named shells are a poor description. Most metals' empty p shells aren't projected on, so their neighbours' counts and shares take in part of that weight.", "The remaining notes are on the crystal's structure and ground state.", "A measured crystal that otherwise matches it is reported with a distortion to a lower symmetry, which the calculated one lacks.", "The gap in r²SCAN is typically 20 to 30% too narrow, by our tests."], "structure": {"cell": {"a": 9.224, "c": 21.989}, "sites": [["Na", "6b", 0, 0, 0], ["Na", "18e", 0.3675, 0, 0.25], ["Zr", "12c", 0, 0, 0.146], ["Si", "18e", 0.7022, 0, 0.25], ["O", "36f", 0.012, 0.2003, 0.6902], ["O", "36f", 0.0176, 0.1844, 0.417]], "relaxed_in": "r²SCAN", "starting_structure": "a calculated one from the Materials Project"}, "values": {"filled_shells": {"Zr 4d": {"electrons_per_atom": 1.8, "centre_eV": -3.39, "lower_mark_eV": -5.5, "upper_mark_eV": -1.2}, "Si 3p": {"electrons_per_atom": 0.9, "centre_eV": -3.8, "lower_mark_eV": -4.6, "upper_mark_eV": -2.0}, "O 2p": {"electrons_per_atom": 5.1, "centre_eV": -2.23, "lower_mark_eV": -4.8, "upper_mark_eV": -0.5}}, "shares_within_0.3_eV_of_the_valence_band_top_percent": {"O 2p": 98, "the rest": 1}, "shares_within_0.3_eV_of_the_conduction_band_bottom_percent": {"Zr 4d": 74, "O 2p": 8, "Si 3p": 2, "the rest": 16}, "shares_of_the_highest_filled_state_percent": {"O 2p": 99, "the rest": 1}, "shares_of_the_lowest_empty_state_percent": {"Zr 4d": 3, "O 2p": 1, "the rest": 96}}, "ground_state": {"method": "r²SCAN", "program": "our DFT code", "energy_above_hull_meV_per_atom": 2, "magnetic_order": "none"}, "run_times": {"this_property": ["Our DFT code, r²SCAN single point with density of states (42 atoms, 4×4×4 k-mesh, 8×8×8 k-mesh for the density of states): 64 s on 16 vCPUs (AMD EPYC)."]}}